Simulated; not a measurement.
{"formula": "MoMnSb", "space_group": "F-43m", "property": "plasma frequency and Fermi velocity", "method": {"name": "r²SCAN", "program": "The DFT code and BoltzTraP2 26.3.1", "known_error": "In our tests on 28 metals, its plasma frequencies missed the measured ones by 13% in the median and were mostly too high, most of all in the magnets Fe and FeSn, at 1.7 and 2.6 times the measured."}, "notes": ["BoltzTraP2 interpolated the bands from 189 irreducible k-points. The sums over the Fermi surface are at 300 K, without spin–orbit coupling. The plasma frequency is Drude's, unscreened. All electrons are taken to have one mean free path λ, which isn't calculated. Correlations that make electrons heavier are left out.", "These are the figures of the magnetic order that is given, and can change much with that order.", "The remaining notes are on the crystal's structure and ground state.", "r²SCAN can give a metal moments that are too large, or that the real one lacks, and can choose the wrong order."], "caution": "The crystal's structure or ground state is in some doubt; see the notes after the results.", "values": {"plasma_frequency_eV": 2.1, "rms_fermi_velocity_1e5_m_per_s": 3.93, "resistivity_times_mean_free_path_1e-16_ohm_m2": 45.9}, "structure": {"cell": {"a": 5.877}, "sites": [["Mo", "4a", 0, 0, 0], ["Mn", "4c", 0.25, 0.25, 0.25], ["Sb", "4b", 0.5, 0.5, 0.5]], "relaxed_in": "r²SCAN", "starting_structure": "a calculated one from the Open Quantum Materials Database"}, "ground_state": {"method": "r²SCAN", "program": "dft", "energy_above_hull_meV_per_atom": 286, "magnetic_order": "antiferromagnetic", "kind_of_order_is_decided_in_this_method": false}, "notes_on_the_results": {"notes": ["On their own k-mesh, these sums have 0.18 states per eV and atom at the Fermi level.", "The remaining notes are on the crystal's structure and ground state.", "The magnetic order is undecided, since the lowest states are too close to rank with confidence."]}, "run_times": {"this_property": ["r²SCAN single point with band energies (6 atoms, 864 k-points, bands at 84 k-points, spin-polarised): 95 s on 4 vCPUs (AMD EPYC).", "r²SCAN single point with band energies, 2 runs (6 atoms, 864 k-points, spin-polarised): 33 s (bands at 189 k-points) and 57 s (bands at 320 k-points) on 16 vCPUs (Intel Xeon).", "BoltzTraP2, band interpolation and Boltzmann transport, 2 runs (6 atoms, 8 bands): 4 s (84 irreducible k-points) and 4 s (189 irreducible k-points) on 4 vCPUs (AMD EPYC).", "Together these used 31 vCPU-minutes."]}}